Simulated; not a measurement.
{"formula": "Te2Br", "space_group": "Cm", "property": "Bader charges", "method": {"name": "r²SCAN+rVV10, with Bader's analysis of the density", "program": "our DFT code", "known_error": "In our tests on over 100 crystals, our DFT code's and VASP's mean charges of an element differed by 0.01 e in the median, and by about 0.3 e at most, in perchlorates, where our DFT code's match a calculation with all the electrons."}, "notes": ["Sites are numbered by element in the order of the structure's list, and are given only where an element's atoms differ by 0.05 e or more.", "A Bader charge is not an oxidation state: in a salt it's usually smaller, and in an alloy it also counts how the atoms share the space.", "Our own script averages the atoms' charges, and gives any maximum of the density on a bond between two like atoms of a non-metal or metalloid to those atoms.", "The values leave out spin–orbit coupling.", "The remaining notes are on the crystal's structure and ground state.", "With spin–orbit coupling a gap in r²SCAN+rVV10 is usually too narrow, so it needn't be nearer the real one than the gap without."], "caution": "The crystal's structure or ground state is in some doubt; see the notes after the results.", "structure": {"cell": {"a": 13.764, "b": 4.012, "c": 9.011, "beta": 125.22}, "sites": [["Te", "2a", 0, 0, 0], ["Te", "2a", 0.2038, 0, 0.3996], ["Te", "2a", 0.3622, 0, 0.0185], ["Te", "2a", 0.6078, 0, 0.5049], ["Br", "2a", 0.7184, 0, 0.0681], ["Br", "2a", 0.9914, 0, 0.5947]], "relaxed_in": "r²SCAN+rVV10", "starting_structure": "a calculated one from the Alexandria database"}, "values": {"mean_charges_e": {"Te": 0.25, "Br": -0.51}, "charges_of_unlike_sites_e": {"Te1": 0.21, "Te2": 0.11, "Te3": 0.31, "Te4": 0.38}, "mean_basin_volumes_Å3": {"Te": 33.4, "Br": 34.8}}, "ground_state": {"method": "r²SCAN+rVV10", "program": "our DFT code", "energy_above_hull_meV_per_atom": 15, "magnetic_order": "none"}, "notes_on_the_results": {"notes": ["The remaining notes are on the crystal's structure and ground state.", "The crystal's relaxation moved far from the starting structure.", "The crystal lies 15 meV per atom above another structure of this formula, a measured one (COD 1527657) in space group Pnma.", "At its size, the gap in r²SCAN+rVV10 is typically 20 to 40% too narrow, by our tests, and can be under half the real one."]}, "run_times": {"this_property": ["Our DFT code, r²SCAN+rVV10 single point with Bader charges (6 atoms, 200 k-points): 35 s on 4 vCPUs (Intel Xeon)."]}}